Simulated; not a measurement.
{"formula": "C24H16CuF6O4", "space_group": "P-1", "property": "relaxed structure and formation energy", "method": {"name": "r²SCAN+rVV10", "program": "dft", "known_error": "On molecular and organic crystals with hydrogen in our tests, none with a Hubbard U, it put 14 formation energies 0.1 eV per atom below their measured enthalpies, and made volumes 5% too small, on average. Its competing phases and elements may have used any of our builds. Put on one zero, their energies agreed within 0.13 meV per atom in nine of ten, but about one magnetic run in fifty ended in another state."}, "notes": ["The hull is built from a list of measured and predicted phases of these elements, in the same method. Most of those were relaxed by a learned potential and then loosely by DFT, which in a few left the potential's cell as it was.", "In our tests the cohesive energies of 22 transition metals missed by 0.4 eV per atom on average, and a compound carries its elements' errors in proportion.", "The formation energy leaves out zero-point energy, which matters with so much hydrogen.", "The cohesive energy is relative to free atoms, and not to free molecules.", "An organic compound can lie far above the hull and still keep, since its bonds change only over high barriers.", "The groups are judged by their atoms' distances, and leave out bonds to metals.", "A label such as H1 counts that element's sites, in the structure's order.", "The formation energy is relative to fcc Cu, H₂ molecules, graphite, O₂ molecules and F₂ molecules.", "Our list of phases has no other structure of this formula, so none was compared.", "r²SCAN binds monovalent Cu in oxides too weakly against divalent Cu and the metal, by about 0.1 eV for each Cu atom in our test against measurement. So it makes Cu₂O unstable against CuO and Cu, though the real one is stable.", "Without a U, the gap in r²SCAN+rVV10 of a compound with moments on an open d shell can be several times too narrow.", "r²SCAN+rVV10 can choose the wrong magnetic order, or give one to a crystal that really has none."], "caution": "Some of these results are doubtful; see the notes after them.", "values": {"formation_energy_eV_per_atom": -0.421, "energy_above_hull_meV_per_atom": 259, "cohesive_energy_eV_per_atom": 5.19, "band_gap_eV": 1.78, "gap_is_direct": false, "least_direct_gap_eV": 1.9, "density_g_per_cm3": 1.84, "volume_Å3_per_atom": 9.63, "magnetic_order": "ferromagnetic", "kind_of_order_is_decided_in_this_method": false, "net_moment_μB_per_formula_unit": 1.0, "covalent_groups_of_non_metals_per_formula_unit": {"C12H8F3O2": 2}, "dimensions_of_bonding": 0, "is_polar": false, "nearest_neighbours_Å": {"H–C": 1.08, "C–O": 1.27, "C–F": 1.33, "C–C": 1.38, "Cu–O": 1.9}, "neighbours": {"Cu": "4 O at 1.90 Å [CuO₄ square]", "H1, H2, H3, H4, H5, H6, H7 and H8": "1 C at 1.08 to 1.10 Å", "C1": "3 F (1 at 1.33 and 2 at 1.35 Å) and 1 C at 1.54 Å", "C2 and C6": "1 O at 1.27 Å and 2 C at 1.39 to 1.54 Å", "C3, C4, C7 and C12": "1 H at 1.08 to 1.09 Å and 2 C at 1.38 to 1.40 Å (C–C–C 120 to 121°)", "C5, C8 and C10": "3 C at 1.39 to 1.51 Å", "C9 and C11": "2 H at 1.09 to 1.10 Å (107° apart) and 2 C at 1.50 to 1.52 Å (C–C–C 112°)", "O1 and O2": "1 C at 1.27 Å and 1 Cu at 1.90 Å (C–O–Cu 125 to 128°)", "F1, F2 and F3": "1 C at 1.33 to 1.35 Å"}, "lowest_mixture_of_other_formulas": [{"formula": "C", "share_of_atoms": 0.461}, {"formula": "(H3O)(HF)F", "space_group": "P2_1/c", "share_of_atoms": 0.275, "formation_energy_eV_per_atom": -1.46, "structure_is_from": "the Materials Project"}, {"formula": "(H3O)F", "space_group": "Pnma", "share_of_atoms": 0.196, "formation_energy_eV_per_atom": -1.363, "structure_is_from": "the Materials Project"}, {"formula": "CH4", "space_group": "I-43m", "share_of_atoms": 0.049, "formation_energy_eV_per_atom": -0.258, "structure_is_from": "the Materials Project"}, {"formula": "Cu", "share_of_atoms": 0.02}], "energy_above_that_mixture_meV_per_atom": 259}, "structure": {"cell": {"a": 6.454, "b": 9.253, "c": 9.309, "alpha": 67.69, "beta": 73.04, "gamma": 86.12}, "sites": [["Cu", "1a", 0, 0, 0], ["H", "2i", 0.1173, 0.8587, 0.6273], ["H", "2i", 0.1752, 0.1444, 0.5427], ["H", "2i", 0.3169, 0.3588, 0.5832], ["H", "2i", 0.3331, 0.6752, 0.794], ["H", "2i", 0.3747, 0.3155, 0.8427], ["H", "2i", 0.4038, 0.2203, 0.1175], ["H", "2i", 0.4367, 0.539, 0.3101], ["H", "2i", 0.4077, 0.6659, 0.5018], ["C", "2i", 0.1215, 0.5278, 0.2049], ["C", "2i", 0.1411, 0.7046, 0.1666], ["C", "2i", 0.2359, 0.9035, 0.664], ["C", "2i", 0.267, 0.0638, 0.6176], ["C", "2i", 0.3029, 0.7618, 0.2046], ["C", "2i", 0.3154, 0.924, 0.1759], ["C", "2i", 0.3559, 0.8002, 0.7582], ["C", "2i", 0.415, 0.1237, 0.6662], ["C", "2i", 0.4586, 0.2961, 0.6115], ["C", "2i", 0.4691, 0.981, 0.2348], ["C", "2i", 0.481, 0.6632, 0.2617], ["C", "2i", 0.5025, 0.8578, 0.8083], ["O", "2i", -0.0005, 0.7788, 0.1], ["O", "2i", 0.2035, 0.027, 0.1008], ["F", "2i", 0.0472, 0.5082, 0.8324], ["F", "2i", 0.0934, 0.44, 0.3638], ["F", "2i", 0.3004, 0.4802, 0.1199]], "relaxed_in": "r²SCAN+rVV10", "before_relaxation": {"source": "a measured one from the Crystallography Open Database", "space_group": "P-1", "cell": {"a": 6.565, "b": 9.414, "c": 9.501, "alpha": 68.67, "beta": 77.06, "gamma": 86.85}, "sites": [["Cu", "1a", 0, 0, 0], ["H", "2i", 0.1284, 0.8659, 0.63], ["H", "2i", 0.1796, 0.1236, 0.5565], ["H", "2i", 0.3184, 0.337, 0.5996], ["H", "2i", 0.3296, 0.6977, 0.7857], ["H", "2i", 0.3959, 0.3157, 0.824], ["H", "2i", 0.4264, 0.2084, 0.1278], ["H", "2i", 0.4434, 0.5649, 0.3077], ["H", "2i", 0.4479, 0.6815, 0.4742], ["C", "2i", 0.1219, 0.5398, 0.2036], ["C", "2i", 0.1458, 0.7128, 0.1641], ["C", "2i", 0.2292, 0.9031, 0.6637], ["C", "2i", 0.2597, 0.0574, 0.6204], ["C", "2i", 0.305, 0.7682, 0.204], ["C", "2i", 0.3206, 0.9272, 0.1741], ["C", "2i", 0.3482, 0.8024, 0.7576], ["C", "2i", 0.4066, 0.117, 0.6694], ["C", "2i", 0.4456, 0.2846, 0.6211], ["C", "2i", 0.4759, 0.9844, 0.2332], ["C", "2i", 0.4869, 0.6717, 0.2628], ["C", "2i", 0.4939, 0.8588, 0.8087], ["O", "2i", 0.0083, 0.7852, 0.0931], ["O", "2i", 0.2101, 0.0278, 0.0968], ["F", "2i", 0.0411, 0.4937, 0.8385], ["F", "2i", 0.0996, 0.4596, 0.3519], ["F", "2i", 0.2877, 0.4871, 0.1296]]}}, "measured": ["Measured at an unlisted temperature: a = 6.565 Å, b = 9.414 Å, c = 9.501 Å, α = 68.67°, β = 77.06° and γ = 86.85° (Shao and Hou, Zeitschrift für Kristallographie - New Crystal Structures, 2017; COD 8106683). The relaxed volume is 7.8% smaller. In the measured cell, the relaxed fractional coordinates put every atom but H within 0.18 Å of its measured place, and every H within 0.33 Å. A measured place of H is often rough, above all where it was found with X-rays, which hardly see H and put it too near the atom that it is bonded to."], "notes_on_the_results": {"notes": ["DFT reaches this structure both by itself and after a learned potential has taken the relaxation's first steps. No distortion of lower symmetry was looked for, except any that an order of spins or orbitals brings, so the crystal may be unstable against one.", "The lowest orders that were compared lie within 1 meV per magnetic atom of each other, so in this method the crystal would order only below about 10 K, if at all, unless other pairs of spins couple more strongly.", "Its volume ends 8% smaller than in the measured structure from which it began. The calculation leaves out thermal and zero-point expansion.", "The strongest bonds, judged by their lengths, form separate CuH₁₆C₂₄O₄F₆ groups, and the shortest contact between those is H–F at 2.35 Å. Between atoms other than H it is F–F at 2.81 Å.", "The magnetic order is undecided, since the lowest states are too close to rank with confidence.", "The band gap runs from the top of the valence bands at the zone-boundary point k = (0, 0.5, 0) in the majority spin to the bottom of the conduction bands at the zone-boundary point k = (0.5, −0.5, 0) in the other. The least direct gap within one spin lies at Γ. Here k is in the reciprocal axes of the conventional cell."]}, "run_times": {"relaxation_and_ground_state": ["The learned potential PET-MAD, first guess at the structure, which DFT may not use (51 atoms): 29 s on 4 vCPUs (AMD EPYC).", "r²SCAN+rVV10 single point, 15 runs: from 4 s (51 atoms, 12 k-points, light settings) to 22 s (102 atoms, 8 k-points, spin-polarised, light settings) on 16 vCPUs, summing to 3.5 min.", "r²SCAN+rVV10 relaxation, 7 runs (spin-polarised): from 11 s (51 atoms, 12 k-points, 2 steps) to 2.9 min (102 atoms, 48 k-points, 2 steps) on 16 vCPUs, summing to 7.4 min.", "r²SCAN+rVV10 single point with band energies, 2 runs (51 atoms, 96 k-points, spin-polarised): 1.9 min (bands at 58 k-points) and 3.0 min (bands at 87 k-points) on 16 vCPUs (Intel Xeon).", "Together these used 4.2 vCPU-hours."]}}